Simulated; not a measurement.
{"formula": "BaCaAl4O8", "space_group": "Imm2", "property": "large polarons", "method": {"name": "r²SCAN, by Fröhlich's model and Feynman's solution of it, from the band masses, the Born charges and the vibrations at Γ", "program": "dft", "known_error": "In our tests on six simple semiconductors and halides, the electrons' coupling lay within 20% of the value that follows from measurements in five (listed by Devreese, arXiv:cond-mat/0004497) and was half of it in CuCl (whose measured phonon we took from memory), and holes, edges of d or f bands and compounds of Pb, Bi or Po weren't tested."}, "notes": ["Masses are in electron masses, at the polar phonons' energy from each band edge, and α is the Fröhlich coupling. The model leaves out short-range forces, which can trap a carrier whatever its α.", "Here k is in the reciprocal vectors of the cell that is given.", "The remaining notes are on the crystal's structure and ground state.", "The gap in r²SCAN is typically 20 to 30% too narrow, by our tests."], "caution": "Some of these results are doubtful; see the notes after them.", "structure": {"cell": {"a": 8.147, "b": 9.03, "c": 5}, "sites": [["Ba", "2a", 0, 0, 0], ["Ca", "2b", 0, 0.5, 0.4321], ["Al", "8e", 0.2047, 0.333, 0.9572], ["O", "4c", 0.2046, 0, 0.5592], ["O", "4d", 0, 0.3304, 0.0639], ["O", "8e", 0.2077, 0.3253, 0.6048]], "relaxed_in": "r²SCAN", "starting_structure": "a calculated one, made by putting other elements into a structure from the Materials Project or the Crystallography Open Database and relaxing it with the learned potential PET-OMat"}, "values": {"electron_frohlich_coupling": 2.68, "electron_polaron_binding_meV": 147, "electron_polaron_mass_m_e": 0.72, "hole_frohlich_coupling": 11.5, "hole_polaron_binding_meV": null, "hole_polaron_mass_m_e": null, "mean_longitudinal_polar_phonon_meV": 53}, "ground_state": {"method": "r²SCAN", "program": "dft", "energy_above_hull_meV_per_atom": 0, "magnetic_order": "none"}, "notes_on_the_results": {"notes": ["ε∞ is 2.91 and ε₀ is 9.84, and 1/ε∞ − 1/ε₀, as a mean over directions, is 0.242. The longitudinal polar modes that screen most lie between 20 and 116 meV. One mean stands for them only roughly.", "Electrons, at Γ: the conductivity mass is 0.42, and α uses ⟨√m⟩² = 0.42. Summed over the polar modes, α is 2.68, and with a mean phonon of 53 meV the length √(ħ/2mω) is 13.1 Å. The polaron is bound by 147 meV, and its mass is 0.72.", "Holes, at the zone-boundary point k = (0, 0.5, 0.5): the conductivity mass is 4.7, and α uses ⟨√m⟩² = 7.9. Summed over the polar modes, α is 11.52, and with a mean phonon of 53 meV the length √(ħ/2mω) is 3.0 Å. The polaron is bound by 899 meV, and its mass is 7400. With the band's anisotropy, the coupling is taken to add to the polaron's mass as α = 17.47 would in a round band. By direction and band, the masses run from about 1.8 to 34 or more, so one mass stands for them only roughly. The polaron's binding and mass count as no value, since so strongly coupled a carrier may well trap itself and hop, which a large polaron's model doesn't describe. Another valley at a point near k = (0.5, 0.5, 0), 0.14 eV further from the gap, is left out."]}, "run_times": {"this_property": ["r²SCAN DFPT Γ-point phonons, permittivity and Born charges with their ground state (14 atoms, 45 k-points, further k-points of its own for the field's response): 22 s on 16 vCPUs (AMD EPYC).", "r²SCAN single point with band energies, 4 runs (14 atoms, 45 k-points): from 7 s (bands at 15 k-points) to 17 s (bands at 56 k-points) on 4 vCPUs (AMD EPYC), summing to 42 s.", "r²SCAN single point with band energies (14 atoms, 45 k-points, bands at 105 k-points): 8 s on 16 vCPUs (AMD EPYC).", "Together these used 11 vCPU-minutes."]}}